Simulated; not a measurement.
{"formula": "Ag2Ga5Al5", "space_group": "C2/m", "property": "optical response and colour of a metal", "method": {"name": "r²SCAN", "program": "dft", "known_error": "In our tests on 21 metals, its reflectance near 633 nm missed the measured one by 4 percentage points in the median, but by 19 to 28 in copper, TiN and AuAl₂, and in an earlier test by 38 in VN."}, "notes": ["The spectrum is that of independent particles, without local fields or spin–orbit coupling. The free electrons' damping isn't calculated, but taken as 0.1 eV. The transitions between bands are smeared by 0.1 eV, and their lifetimes, which would smooth peaks and dips, are left out.", "A reflectance is a flat surface's at normal incidence, and the colour is that of its mirror reflection in daylight. They and ε are means over polarisations. The film is free-standing and has that mean ε, and the sunlight is AM1.5G. The sphere is far smaller than the wavelength, and a value for a range is a mean over photon energy.", "The lowest plasmon is taken as the first energy at which ε₁ rises through zero with an ε₂ under 2, or under 5 if that zero is sharp. The strongest peak of energy loss can lie far higher. Over 8 eV ε₁ often grazes zero, so the plasmon can be many eV wide, and another zero could have counted. Its energy hasn't been tested against measurement."], "structure": {"cell": {"a": 12.322, "b": 4.864, "c": 7.35, "beta": 106.18}, "sites": [["Ag", "4i", 0.3615, 0, 0.7101], ["Ga", "2a", 0, 0, 0], ["Ga", "4i", 0.1126, 0, 0.4919], ["Ga", "4i", 0.1918, 0, 0.8804], ["Al", "2d", 0, 0.5, 0.5], ["Al", "4i", 0.2691, 0, 0.3006], ["Al", "4i", 0.4173, 0, 0.0951]], "relaxed_in": "r²SCAN", "starting_structure": "a calculated one from the Alexandria database"}, "values": {"unscreened_plasma_energy_of_free_electrons_eV": 7.16, "least_unscreened_plasma_energy_over_polarisations_eV": 5.51, "polarisation_of_plasmon_and_onset": "in the direction in which the crystal conducts best", "lowest_plasmon_eV": 13.71, "interband_onset_eV": null, "reflectance_percent": {"450 nm": 84, "550 nm": 84, "633 nm": 85, "650 nm": 85}, "permittivity_at_633_nm": {"ε1": -38, "ε2": 26}, "interband_ε2": {"0.5 eV": 188, "0.75 eV": 137, "1 eV": 95, "1.25 eV": 66, "1.5 eV": 43, "2 eV": 24, "3 eV": 9.3, "5 eV": 2.2}, "plasmonic_quality_−ε1/ε2_at_633_nm": 1.5, "colour_CIELAB": {"L*": 93, "a*": 0, "b*": 0, "C*": 0}, "sunlight_absorbed_by_an_opaque_piece_percent": 15, "daylight_through_a_10_nm_film_percent": 11, "width_of_hyperbolic_range_eV": 0.0, "absorption_of_a_small_sphere_in_water_um2_per_um3": {"400 to 700 nm": 5.0, "700 to 1350 nm": 1.2}, "mean_interband_ε2_from_800_to_2500_nm": 100}, "ground_state": {"method": "r²SCAN", "program": "dft", "energy_above_hull_meV_per_atom": 135, "magnetic_order": "none"}, "notes_on_the_results": {"notes": ["The free electrons' plasma energy is 7.16 eV (9.1 along b, 6.4 at 15° from a and 5.5 at 31° from c). The plasmon is given for light polarised in the direction in which the crystal conducts best. With the transitions between bands, the lowest plasmon lies at 13.71 eV, where that polarisation's ε₁ rises through zero and ε₂, with the free electrons' part, is 0.36.", "For light polarised in the direction in which the crystal conducts best, the ε₂ of the transitions between bands is already over 1 at 0.3 eV, the lowest energy that is looked at, so no onset is given. A clear window, in which it stays under 1 just above the plasmon, is looked for only where the plasmon lies under 5 eV.", "At 633 nm, depending on the polarisation, the reflectance runs from 81 to 91%, a contrast of 10 points.", "The absorption of a small sphere of it in water has no strong, clear peak between 0.5 and 5 eV, but rises to 73 μm² per μm³ by 5 eV. The sphere's plasmon needs ε₁ near −3.5 and a small ε₂."]}, "run_times": {"this_property": ["r²SCAN single point with independent-particle optics (12 atoms, 288 k-points, 124 bands, k·p interpolation between the k-points): 81 s on 16 vCPUs (Intel Xeon)."]}}